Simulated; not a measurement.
{"formula": "SrGa4", "space_group": "I4/mmm", "property": "phonon-limited electrical resistivity", "method": {"name": "Harmonic phonons and their coupling to the electrons by linear response in r²SCAN, without spin–orbit coupling, and then the Boltzmann equation, whose result our own script scales to the converged plasma energy", "program": "dft", "known_error": "In our tests it gave 0.35 to 1.6 times the measured resistivities of 37 compounds, and typically 0.85 times."}, "notes": ["The mesh of phonons stands for a supercell 13 Å wide. The electrons' smearing of 0.4 eV, with which the phonons were calculated, can hide a weak charge-density wave. For the sums over the Fermi surface, the phonons and their coupling were interpolated onto a much denser mesh.", "The resistivity that is given without an axis is the inverse of the conductivity's mean over directions, the mean free path is a mean too, and the plasma energy a root mean square.", "In our tests on 20 superconductors, λ in r²SCAN was typically 1.5 times the value inferred from experiment."], "caution": "Some of these results are doubtful; see the notes after them.", "structure": {"cell": {"a": 4.432, "c": 10.676}, "sites": [["Sr", "2a", 0, 0, 0], ["Ga", "4d", 0, 0.5, 0.25], ["Ga", "4e", 0, 0, 0.3823]], "relaxed_in": "r²SCAN", "starting_structure": "a measured one from the Crystallography Open Database"}, "values": {"resistivity_300K_microohm_cm": 19, "resistivity_by_axis_300K_microohm_cm": {"a": 14, "c": 45}, "resistivity_rise_300K_percent_per_K": 0.35, "resistivity_77K_microohm_cm": 3.6, "resistivity_of_8nm_wire_along_best_of_three_axes_300K_microohm_cm": 38, "current_weighted_mean_free_path_300K_nm": 13, "drude_lifetime_300K_fs": 12, "electronic_thermal_conductivity_by_wiedemann_franz_300K_W_per_m_K": 39, "plasma_energy_eV": 4.8, "plasma_energy_by_axis_eV": {"a": 5.5, "c": 2.9}, "root_mean_square_fermi_speed_1e6_m_per_s": 1.03, "states_of_both_spins_at_fermi_level_per_eV_per_atom": 0.17, "electron_phonon_coupling_lambda": 0.34, "transport_electron_phonon_coupling": 0.36, "phonon_energy_below_which_half_of_the_transport_coupling_lies_meV": 10, "phonon_energy_below_which_half_of_the_resistivity_at_77K_lies_meV": 8.8}, "ground_state": {"method": "r²SCAN", "program": "dft", "energy_above_hull_meV_per_atom": 0, "magnetic_order": "none"}, "notes_on_the_results": {"notes": ["The density of states is averaged over much less than 0.1 eV, and a mean over that range differs from it.", "In μΩ cm, the resistivity is 1207 times the transport coupling, λ_tr, over the square of the plasma energy in eV, times 0.98 for how fully 300 K excites the phonons, and times 0.99 for the rest: the current favours the states that scatter least, and the bands change within kT of the Fermi level. The rise with temperature and the value at 77 K are by Ziman's formula, which at 77 K lay 10 to 80% above the full Boltzmann equation in our tests.", "The wire is a square one along a, the best of three directions at right angles, whose walls scatter every electron diffusely. Wires in other directions may differ: in our two tests on cubic metals, they gave up to 7% more in NiAl, and about twice as much in ReO₃.", "The mean free path isn't scaled to the converged plasma energy, and its convergence with the mesh for the Fermi surface wasn't checked. With an eighth of the points on the mesh for the Fermi surface, the resistivity comes out 1% higher, and the wire's differs by 4%. The density of states on the mesh for the Fermi surface is 6% above the converged one, so λ is probably about as much too high. The figure that is given for the states at the Fermi level is the converged one, and not the mesh's. The phonons' own mesh wasn't refined. At q = (0.5, 0, 0.5) in the reciprocal axes of the cell that is given, where a distortion would double the primitive cell, the phonons are merely interpolated, so an instability there could be missed."]}, "run_times": {"this_property": ["r²SCAN single point, 2 runs (5 atoms): 6 s (75 k-points) and 9 s (864 k-points) on 4 vCPUs (AMD EPYC).", "r²SCAN relaxation (5 atoms, 400 k-points, 5 steps): 15 s on 4 vCPUs (AMD EPYC).", "r²SCAN DFPT electron–phonon coupling with its ground state, Boltzmann resistivity and Eliashberg equations (5 atoms, 432 k-points, 16-point q-mesh, 8,192-point fine k- and q-mesh): 43 min on 16 vCPUs (AMD EPYC).", "Together these used 12 vCPU-hours."]}}